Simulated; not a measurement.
{"formula": "Ge2SbO6", "space_group": "C2/c", "property": "plasma frequency and Fermi velocity", "method": {"name": "r²SCAN", "program": "The DFT code and BoltzTraP2 26.3.1", "known_error": "In our tests on 28 metals, its plasma frequencies missed the measured ones by 13% in the median and were mostly too high, most of all in the magnets Fe and FeSn, at 1.7 and 2.6 times the measured."}, "notes": ["BoltzTraP2 interpolated the bands from 632 irreducible k-points. The sums over the Fermi surface are at 300 K, without spin–orbit coupling. The plasma frequency is Drude's, unscreened. All electrons are taken to have one mean free path λ, which isn't calculated. Correlations that make electrons heavier are left out."], "caution": "Some of these results are doubtful; see the notes after them.", "structure": {"cell": {"a": 10.108, "b": 9.346, "c": 5.695, "beta": 110.37}, "sites": [["Ge", "8f", 0.1947, 0.082, 0.2391], ["Sb", "4e", 0, 0.3871, 0.25], ["O", "8f", 0.1163, 0.4355, 0.6342], ["O", "8f", 0.1296, 0.0203, 0.4677], ["O", "8f", 0.1444, 0.2602, 0.1864]], "relaxed_in": "r²SCAN", "starting_structure": "a calculated one from the Materials Project"}, "values": {"plasma_frequency_eV": 1.31, "rms_fermi_velocity_1e5_m_per_s": 3.29, "resistivity_times_mean_free_path_1e-16_ohm_m2": 95.3, "lowest_plasma_frequency_eV": 0.95, "highest_plasma_frequency_eV": 1.72, "resistivity_times_mean_free_path_along_best_axis_1e-16_ohm_m2": 57.9, "resistivity_times_mean_free_path_along_worst_axis_1e-16_ohm_m2": 164}, "ground_state": {"method": "r²SCAN", "program": "dft", "energy_above_hull_meV_per_atom": 177, "magnetic_order": "none"}, "notes_on_the_results": {"notes": ["The plasma frequency is 1.72 eV at 2° from c, 1.14 at 2° from the normal to the bc plane and 0.95 along b, with a root mean square of 1.31. On their own k-mesh, these sums have 0.085 states per eV and atom at the Fermi level.", "The resistivity times λ is 57.9 × 10⁻¹⁶ Ω m² along c, 123 normal to the bc plane and 164 along b, with a harmonic mean of 95.3.", "In this method it has few carriers, whose number rests on a slight overlap of the bands, so these figures are only rough.", "The remaining notes are on the crystal's structure and ground state.", "By the formula's charges, its Sb has a partly filled s shell, so in the real crystal those ions may split into two valences and open a gap. In our tests BaBiO₃, SrBiO₃ and BiO₂ were metals with one Bi site, but had gaps in lower forms with two."]}, "run_times": {"this_property": ["r²SCAN single point with band energies, 5 runs (18 atoms, 175 k-points): from 15 s (bands at 89 k-points) to 31 s (bands at 632 k-points) on 16 vCPUs (AMD EPYC), summing to 1.9 min.", "BoltzTraP2, band interpolation and Boltzmann transport, 3 runs (18 atoms, 2 bands): from 2 s (89 irreducible k-points) to 2 s (632 irreducible k-points) on 4 vCPUs (AMD EPYC), summing to 6 s.", "Together these used 30 vCPU-minutes."]}}